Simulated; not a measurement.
{"formula": "Cs3PdF5", "space_group": "P4/mbm", "property": "spin–orbit splittings at the band edges", "method": {"name": "r²SCAN with spin–orbit coupling", "program": "dft", "known_error": "In our tests on 11 semiconductors with no atom heavier than tellurium, r²SCAN's split-off energies were typically 5% under the measured ones (in Carrier and Wei, arXiv:cond-mat/0403409), while its gaps are usually too narrow, and its spin splittings have had only one test against measurement (Sakano et al., arXiv:1205.3005)."}, "notes": ["The bands, and so the gap, were made self-consistent with spin–orbit coupling, with no atom moved.", "The crystal has an inversion, which with time reversal keeps every level twofold, so no band's spins are split.", "Coordinates of k are in the reciprocal axes of the conventional cell.", "The remaining notes are on the crystal's structure and ground state.", "In our tests on compounds of Rh, Ir, Pd, Pt or Au with oxygen or a halogen, the gap in r²SCAN was typically 30 to 50% narrower than HSE06's, which may itself be too wide."], "values": {"r²SCAN_gap_without_the_coupling_eV": 2.79, "r²SCAN_gap_with_the_coupling_eV": 2.67, "valence_top_at": "M", "conduction_bottom_at": "near k = (0.33, 0.17, 0.5)", "valence_spin_splitting_meV": 0, "valence_spin_splitting_coefficient_α_eV_Å": 0, "conduction_spin_splitting_meV": 0, "conduction_spin_splitting_coefficient_α_eV_Å": 0}, "structure": {"cell": {"a": 7.87, "c": 6.658}, "sites": [["Cs", "2a", 0, 0, 0], ["Cs", "4h", 0.1762, 0.6762, 0.5], ["Pd", "2d", 0, 0.5, 0], ["F", "2b", 0, 0, 0.5], ["F", "8k", 0.3727, 0.8727, 0.2045]], "relaxed_in": "r²SCAN", "starting_structure": "a calculated one from the Materials Project"}, "ground_state": {"method": "r²SCAN", "program": "dft", "energy_above_hull_meV_per_atom": 0, "magnetic_order": "none"}, "notes_on_the_results": {"notes": ["Without the coupling, neither edge is a threefold level that lies clear of the other bands, so no split-off energy is given."]}, "run_times": {"this_property": ["r²SCAN+SOC single point with band energies (18 atoms, 24 k-points, with a search for the band edges over many further k-points): 20 s on 16 vCPUs (AMD EPYC)."]}}